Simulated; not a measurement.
{"formula": "LiCu2SbS4", "space_group": "I-42m", "property": "relaxed structure and formation energy", "method": {"name": "r²SCAN", "program": "dft", "known_error": "On compounds other than oxides and halides in our tests, it missed measured formation enthalpies by 0.06 eV per atom and volumes by 1.6% on average. Its competing phases and elements may have used any of our builds. Put on one zero, their energies agreed within 0.13 meV per atom in nine of ten, but about one magnetic run in fifty ended in another state."}, "notes": ["A learned potential took the relaxation's first steps, and DFT finished it. No distortion of lower symmetry was looked for, except any that an order of spins or orbitals brings, so the crystal may be unstable against one.", "The values with spin–orbit coupling rest on a further run, with no atom moved. All the others leave it out.", "The hull is built from a list of measured and predicted phases of these elements, in the same method. Most of those were relaxed by a learned potential and then loosely by DFT, which in a few left the potential's cell as it was.", "In our tests the cohesive energies of 22 transition metals missed by 0.4 eV per atom on average, and a compound carries its elements' errors in proportion.", "The formation energy is relative to bcc Li, fcc Cu, rhombohedral Sb and orthorhombic S₈.", "Our list of phases has no other structure of this formula, so none was compared.", "r²SCAN puts Cu's and Ag's filled d levels too high, so such a compound's gap is typically 0.6 to 1.1 eV too narrow, and can close."], "caution": "Some of these results are doubtful; see the notes after them.", "structure": {"cell": {"a": 5.489, "c": 10.668}, "sites": [["Li", "2a", 0, 0, 0], ["Cu", "4d", 0, 0.5, 0.25], ["Sb", "2b", 0, 0, 0.5], ["S", "8i", 0.2471, 0.2471, 0.3649]], "relaxed_in": "r²SCAN", "before_relaxation": {"source": "a calculated one, made by putting other elements into a structure from the Materials Project or the Crystallography Open Database and relaxing it with the learned potential PET-OMat", "space_group": "I-42m", "cell": {"a": 5.503, "c": 10.842}, "sites": [["Li", "2a", 0, 0, 0], ["Cu", "4d", 0, 0.5, 0.25], ["Sb", "2b", 0, 0, 0.5], ["S", "8i", 0.2492, 0.2492, 0.365]]}}, "values": {"formation_energy_eV_per_atom": -0.535, "energy_above_hull_meV_per_atom": 14, "cohesive_energy_eV_per_atom": 3.5, "band_gap_eV": 0.41, "gap_is_direct": true, "least_direct_gap_eV": 0.41, "density_g_per_cm3": 3.97, "volume_Å3_per_atom": 20.09, "magnetic_order": "none", "formation_energy_with_spin_orbit_eV_per_atom": -0.532, "band_gap_with_spin_orbit_eV": 0.39, "least_direct_gap_with_spin_orbit_eV": 0.39, "dimensions_of_bonding": 3, "is_polar": false, "nearest_neighbours_Å": {"Cu–S": 2.3, "Sb–S": 2.4, "Li–S": 2.44}, "neighbours": {"Li": "4 S at 2.44 Å [LiS₄ tetrahedron]", "Cu": "4 S at 2.30 Å [CuS₄ tetrahedron, angles 107 to 115°]", "Sb": "4 S at 2.40 Å [SbS₄ tetrahedron]", "S": "2 Cu at 2.30 Å, 1 Sb at 2.40 Å and 1 Li at 2.44 Å"}, "shortest_distances_of_other_pairs_Å": {"Li–Cu": 3.83, "Cu–Sb": 3.83, "Li–Sb": 3.88, "Cu–Cu": 3.88}, "lowest_mixture_of_other_formulas": [{"formula": "Cu9Sb4S12", "space_group": "R3", "share_of_atoms": 0.521, "formation_energy_eV_per_atom": -0.347, "structure_is_by_analogy": true}, {"formula": "Li3SbS4", "space_group": "Pmn2_1", "share_of_atoms": 0.333, "formation_energy_eV_per_atom": -0.995, "structure_is_from": "the Materials Project"}, {"formula": "CuS", "space_group": "R-3m", "share_of_atoms": 0.125, "formation_energy_eV_per_atom": -0.293, "structure_is_from": "our own calculations"}, {"formula": "S", "share_of_atoms": 0.021}], "energy_above_that_mixture_meV_per_atom": 14}, "notes_on_the_results": {"notes": ["With a gap as narrow as this crystal's, r²SCAN can put the wrong valley lowest, as it does in Ge.", "Through its 4 S, Li shares corners with 8 Cu and 4 Sb. Through its 4 S, Cu shares corners with 4 Li, 4 Cu (Cu–S–Cu 115°) and 4 Sb. Through its 4 S, Sb shares corners with 4 Li and 8 Cu.", "The CuS in the mixture lies 8 meV per atom below a measured form, which is in space group P6_3/mmc (COD 9009723).", "The relaxed crystal is itself among the listed phases, one from our own calculations.", "No moments survive from a start with parallel spins.", "The band gap is direct, at Γ.", "Spin–orbit coupling changes the gap by at most a third, and on average narrows the direct gaps by under a third of the least one, so the bands are taken not to be inverted by it."]}, "run_times": {"relaxation_and_ground_state": ["The learned potential PET-MAD, first guess at the structure, which DFT may not use (8 atoms): 10 s on 4 vCPUs (Intel Xeon).", "r²SCAN single point, 4 runs (8 atoms): from 5 s (75 k-points) to 19 s (256 k-points) on 4 vCPUs (Intel Xeon), summing to 43 s.", "r²SCAN relaxation (8 atoms, 147 k-points, 5 steps): 9 s on 4 vCPUs (AMD EPYC).", "r²SCAN single point with band energies, 2 runs (8 atoms, 147 k-points): 7 s (bands at 3 k-points) and 20 s (bands at 90 k-points) on 4 vCPUs (Intel Xeon 6975P-C).", "r²SCAN+SOC single point with band energies (8 atoms, 75 k-points, bands at 9 k-points): 19 s on 4 vCPUs (Intel Xeon 6975P-C).", "r²SCAN+SOC single point with band energies (8 atoms, 75 k-points, with a search for the band edges over many further k-points): 3 s on one H100 GPU.", "Together these used 7.2 vCPU-minutes and 3 s of an H100."]}}